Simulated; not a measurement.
{"formula": "Cs2AlP3O10", "space_group": "P2_1/c", "property": "band gap", "method": {"name": "HSE06, without phonons or spin–orbit coupling, but for the values that name the coupling", "program": "dft"}, "notes": ["Coordinates of k are in the reciprocal axes of the conventional cell."], "structure": {"cell": {"a": 12.343, "b": 9.024, "c": 9.446, "beta": 94.89}, "sites": [["Cs", "4e", 0.0409, 0.1078, 0.24], ["Cs", "4e", 0.3549, 0.1218, 0.9968], ["Al", "4e", 0.3527, 0.6493, 0.8545], ["P", "4e", 0.1957, 0.7108, 0.5662], ["P", "4e", 0.2406, 0.0304, 0.5757], ["P", "4e", 0.4515, 0.5827, 0.1778], ["O", "4e", 0.0829, 0.6513, 0.5497], ["O", "4e", 0.1749, 0.161, 0.6079], ["O", "4e", 0.1823, 0.6163, 0.1205], ["O", "4e", 0.2522, 0.7205, 0.4294], ["O", "4e", 0.2687, 0.6353, 0.6824], ["O", "4e", 0.2723, 0.0146, 0.4255], ["O", "4e", 0.3515, 0.0362, 0.6782], ["O", "4e", 0.4361, 0.6899, 0.2978], ["O", "4e", 0.4437, 0.6531, 0.0323], ["O", "4e", 0.4483, 0.5089, 0.7828]], "relaxed_in": "r²SCAN", "starting_structure": "a measured one from the Crystallography Open Database"}, "values": {"band_gap_eV": 6.54, "gap_type": "indirect", "valence_top_at": "zone-boundary point k = (0.5, 0, 0)", "conduction_bottom_at": "Γ", "least_direct_gap_eV": 6.58, "least_direct_gap_at": "Γ", "band_gap_with_spin_orbit_eV": 6.54}, "ground_state": {"method": "r²SCAN", "program": "dft", "energy_above_hull_meV_per_atom": 0, "band_gap_eV": 5.48, "magnetic_order": "none"}, "notes_on_the_results": {"notes": ["At their nearest, the two edges' k-points lie 0.26 Å⁻¹ apart.", "Spin–orbit coupling doesn't change the gap in r²SCAN on this structure, and so is taken not to change HSE06's."], "on_the_method": {"known_error": "In our tests on 19 crystals other than halides to which it gave over 6 eV, HSE06 missed the measured gap, mostly an edge of absorption, by 0.65 eV on average, and was usually too narrow."}}, "run_times": {"this_property": ["HSE06 single point with band energies (64 atoms, 6 k-points, bands at 6 k-points): 37 s on 32 vCPUs (AMD EPYC).", "r²SCAN+SOC single point with band energies (64 atoms, 12 k-points, with a search for the band edges over many further k-points): 62 s on 16 vCPUs (AMD EPYC).", "Together these used 36 vCPU-minutes.", "Of these, the runs added for a study of the band edges with spin–orbit coupling (methods run: r²SCAN+SOC) used 17 vCPU-minutes.", "A calculation may also rest on runs that weren't added for it."]}}